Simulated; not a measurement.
{"formula": "AgSb2Te3", "space_group": "Immm", "property": "Mössbauer parameters", "of": {"nucleus": "121Sb"}, "method": {"name": "r²SCAN+rVV10", "program": "dft", "known_error": "In our tests its isomer shifts missed 16 measured ones by 0.5 mm/s on average, and its quadrupole couplings missed 83 measured ones of various elements, three of them Sb's, by 10% in the median."}, "notes": ["The parameters are for atoms at rest. Velocities are for the γ ray of 37.13 keV. The coupling is eQVzz, for the ground level's tabulated quadrupole moment Q of −543 mb (Stone, IAEA, INDC(NDS)-0833, 2021).", "The isomer shift is against InSb, from the density at the nucleus by a straight line that is fitted to the measured shifts of 16 sites. In our tests that line put InSb itself at +0.47 mm/s, and not at zero. How well it ranks similar crystals hasn't been tested.", "Spin–orbit coupling is left out, which can move the gradients at and beside Sb and Te. In our tests it moved some heavy elements' by next to nothing, and Bi's in Bi₂Se₃ by over half."], "values": {"sites": {"Sb": {"isomer_shift_mm_per_s": -5.0, "quadrupole_coupling_mm_per_s": 6.45, "Vzz_1e21_V_per_m2": -14.7, "asymmetry": 0.02, "Vzz_axis": "along b (towards a neighbouring Te)"}}}, "structure": {"cell": {"a": 4.357, "b": 6.196, "c": 12.819}, "sites": [["Ag", "2a", 0, 0, 0], ["Sb", "4i", 0, 0, 0.3308], ["Te", "2d", 0.5, 0, 0.5], ["Te", "4j", 0.5, 0, 0.1617]], "relaxed_in": "r²SCAN+rVV10", "starting_structure": "a calculated one from the Alexandria database"}, "ground_state": {"method": "r²SCAN+rVV10", "program": "dft", "energy_above_hull_meV_per_atom": 61, "magnetic_order": "none"}, "notes_on_the_results": {"notes": ["By Löwdin's projections, Sb's valence shell holds 1.90 s and 2.92 p electrons, of which the p orbital along the axis of Vzz holds 1.06 electrons, and the two across it 0.93 each on average. These counts move charge from anions to cations, so they compare only between sites with like neighbours, and to about 0.03 electron. In our tests an imbalance of under 0.2 electron followed the gradient poorly. In a few test crystals an s electron was worth about −19 mm/s of shift, and a p electron +1."]}, "run_times": {"this_property": ["r²SCAN+rVV10 single point with electric field gradients, 2 runs (6 atoms): 11 s (1,125 k-points) and 23 s (2,560 k-points) on 16 vCPUs (AMD EPYC).", "r²SCAN+rVV10 single point (6 atoms, 540 k-points): 29 s on 4 vCPUs (AMD EPYC).", "Together these used 11 vCPU-minutes."]}}